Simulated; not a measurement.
{"formula": "GaHPo", "space_group": "Cm", "property": "Bader charges", "method": {"name": "r²SCAN+rVV10, with Bader's analysis of the density", "program": "our DFT code", "known_error": "In our tests on over 100 crystals, our DFT code's and VASP's mean charges of an element differed by 0.01 e in the median, and by about 0.3 e at most, in perchlorates, where our DFT code's match a calculation with all the electrons."}, "notes": ["A Bader charge is not an oxidation state: in a salt it's usually smaller, and in an alloy it also counts how the atoms share the space.", "Our own script averages the atoms' charges, and gives any maximum of the density on a bond between two like atoms of a non-metal or metalloid to those atoms.", "The values leave out spin–orbit coupling.", "The remaining notes are on the crystal's structure and ground state.", "Nearly all the compounds of Po from which the hull is built are copies of like elements' compounds, so a missing competing phase is likelier than usual.", "Without spin–orbit coupling, the gap in r²SCAN+rVV10 of a compound of Pb, Bi or Po can be far wider than the real one, as it is in PbTe and Bi₂Te₃.", "With spin–orbit coupling a gap in r²SCAN+rVV10 is usually too narrow, so it needn't be nearer the real one than the gap without."], "values": {"mean_charges_e": {"Ga": 0.37, "H": -0.02, "Po": -0.36}, "mean_basin_volumes_Å3": {"Ga": 21.7, "H": 10.1, "Po": 46.1}}, "structure": {"cell": {"a": 7.255, "b": 4.188, "c": 10.815, "beta": 90.39}, "sites": [["Ga", "2a", 0, 0, 0], ["Ga", "2a", -0.0019, 0, 0.7757], ["H", "2a", 0.0329, 0, 0.4103], ["H", "2a", 0.9549, 0, 0.365], ["Po", "2a", 0.6636, 0, 0.6535], ["Po", "2a", 0.6679, 0, 0.1223]], "relaxed_in": "r²SCAN+rVV10", "starting_structure": "a guess, made by putting other elements into another crystal's structure, with its cell estimated from like compounds, by learned potentials and a fit to DFT's volumes"}, "ground_state": {"method": "r²SCAN+rVV10", "program": "our DFT code", "energy_above_hull_meV_per_atom": 30, "magnetic_order": "none"}, "notes_on_the_results": {"notes": ["The basins leave out 5% of the cell, where the density is under 0.001 electrons per bohr³."]}, "run_times": {"this_property": ["Our DFT code, r²SCAN+rVV10 single point with Bader charges (6 atoms, 243 k-points): 46 s on 4 vCPUs (Intel Xeon)."]}}